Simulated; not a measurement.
{"material": "amorphous Ti₀.₆Er₀.₄O₁.₈ on GaN", "family": "amorphous insulators on GaN and silicon carbide", "design": {"channel": "GaN", "host": "Ti", "guest": "Er", "share": 0.4, "nitrogen": 0}, "what": "one periodic stack of amorphous Ti₀.₆Er₀.₄O₁.₈ and GaN(0001), with two interfaces", "formula": "Er16Ga120Ti24H18N120O81", "method": "Quenched from the melt with the learned potential PET-MAD, and partly relaxed in r²SCAN (our DFT code) with the channel's inner planes held. The barriers use this stack's line-up, HSE06 edges for the channel, and dielectric-dependent PBE0 edges for the vibrating glass. The channel is two mirrored halves, whose backs are capped with hydrogen and face each other across a gap.", "check_against_measurements": {"summary": "Barriers for holes were compared with 18 photoemission values from three groups, mostly of simple oxides on GaN. A change of insulator within one group's values was 0.63 eV off, against 1.03 eV for predicting no change, but among the metal oxides alone it was hardly better than predicting no change. Barriers for electrons failed the same check (1.6 eV off, no better than no change), and oxynitrides, the interface's own dipole and the other properties are unchecked.", "properties": {"barrier for holes": {"bar": "missed, with an error in a change of 0.63 eV, where 0.5 was allowed and predicting no change gives 1.03", "least_change_taken_as_resolved": "0.65 eV"}}, "failed": {"barrier for electrons": "an error in a change of 1.63 eV, against a bar of 0.50 and 1.60 for predicting no change"}}, "caveats": ["The learned potential treated Er as Y. DFT has Er with its 4f shell in the core, so the edges leave out any 4f levels.", "The hybrid's gaps of these glasses can miss those of real films by about 2 eV either way. Silica's is 9.9 eV against a measured 8.9 (Afanas'ev and Stesmans, 2000), and MgO's barriers on GaN are 2.3 eV for holes and 0.1 for electrons, against a measured 1.2 and 2.8 (Supardan and colleagues, 2019)."], "caution": "Some of these results are doubtful; see the notes after them.", "against_photoemission": "This very pair wasn't compared. In the check's TiO₂ on GaN, the insulator's conduction edge over the channel's valence edge is 0.53 eV above one group's measured value, and the barrier for holes is 0.34 eV above one group's measured value. This design may miss by another amount.", "quench_ps": 13.8, "barriers_ev": {"electrons": 0.767, "holes": 1.199}, "r2scan_gap_at_one_k_point_ev": 2.37, "largest_force_left_ev_angstrom": 0.059, "structure_from_learned_potential": {"lattice_angstrom": [[9.567, 5.524, 0.0], [-9.567, 5.524, 0.0], [0.0, 0.0, 46.628]], "sites_fractional": [["Ga", 0.0009, 0.5001, 0.6007], ["Ga", 0.1675, 0.8346, 0.6001], ["Ga", 0.0041, 0.9982, 0.6009], ["Ga", 0.1681, 0.3342, 0.6021], ["Ga", 0.3361, 0.6665, 0.5989], ["Ga", 0.3382, 0.1705, 0.5994], ["Ga", 0.5024, 0.5002, 0.5993], ["Ga", 0.6686, 0.8342, 0.6031], ["Ga", 0.4971, 0.002, 0.6039], ["Ga", 0.6701, 0.3377, 0.6031], ["Ga", 0.8358, 0.666, 0.6005], ["Ga", 0.8392, 0.1718, 0.6035], ["N", 0.1687, 0.6672, 0.5875], ["N", 0.334, 0.0012, 0.5871], ["N", 0.168, 0.168, 0.5879], ["N", 0.3332, 0.4983, 0.5867], ["N", 0.5041, 0.839, 0.5885], ["N", 0.5063, 0.3366, 0.5866], ["N", 0.6699, 0.6696, 0.588], ["N", 0.835, 0.0012, 0.5892], ["N", 0.6683, 0.1675, 0.5902], ["N", 0.8355, 0.5005, 0.5871], ["N", 0.0005, 0.8318, 0.5864], ["N", 0.0035, 0.3343, 0.5875], ["Ga", 0.1664, 0.6664, 0.5457], ["Ga", 0.3339, 1.0, 0.5457], ["Ga", 0.1666, 0.1671, 0.546], ["Ga", 0.3326, 0.499, 0.5454], ["Ga", 0.5015, 0.8353, 0.5464], ["Ga", 0.5017, 0.3339, 0.5455], ["Ga", 0.6675, 0.6677, 0.546], ["Ga", 0.8332, 0.0003, 0.5469], ["Ga", 0.667, 0.1668, 0.5474], ["Ga", 0.8332, 0.4996, 0.5458], ["Ga", 1.0, 0.8331, 0.5454], ["Ga", 0.0004, 0.333, 0.5461], ["N", 0.0, 0.5, 0.5323], ["N", 0.1667, 0.8333, 0.5323], ["N", 0.0, 0.0, 0.5323], ["N", 0.1667, 0.3333, 0.5323], ["N", 0.3333, 0.6667, 0.5323], ["N", 0.3333, 0.1667, 0.5323], ["N", 0.5, 0.5, 0.5323], ["N", 0.6667, 0.8333, 0.5323], ["N", 0.5, 0.0, 0.5323], ["N", 0.6667, 0.3333, 0.5323], ["N", 0.8333, 0.6667, 0.5323], ["N", 0.8333, 0.1667, 0.5323], ["Ga", 0.0, 0.5, 0.4903], ["Ga", 0.1667, 0.8333, 0.4903], ["Ga", 0.0, 0.0, 0.4903], ["Ga", 0.1667, 0.3333, 0.4903], ["Ga", 0.3333, 0.6667, 0.4903], ["Ga", 0.3333, 0.1667, 0.4903], ["Ga", 0.5, 0.5, 0.4903], ["Ga", 0.6667, 0.8333, 0.4903], ["Ga", 0.5, 0.0, 0.4903], ["Ga", 0.6667, 0.3333, 0.4903], ["Ga", 0.8333, 0.6667, 0.4903], ["Ga", 0.8333, 0.1667, 0.4903], ["N", 0.1667, 0.6667, 0.4766], ["N", 0.3333, 1.0, 0.4766], ["N", 0.1667, 0.1667, 0.4766], ["N", 0.3333, 0.5, 0.4766], ["N", 0.5, 0.8333, 0.4766], ["N", 0.5, 0.3333, 0.4766], ["N", 0.6667, 0.6667, 0.4766], ["N", 0.8333, 1.0, 0.4766], ["N", 0.6667, 0.1667, 0.4766], ["N", 0.8333, 0.5, 0.4766], ["N", 0.0, 0.8333, 0.4766], ["N", 1.0, 0.3333, 0.4766], ["Ga", 0.1667, 0.6667, 0.4346], ["Ga", 0.3333, 1.0, 0.4346], ["Ga", 0.1667, 0.1667, 0.4346], ["Ga", 0.3333, 0.5, 0.4346], ["Ga", 0.5, 0.8333, 0.4346], ["Ga", 0.5, 0.3333, 0.4346], ["Ga", 0.6667, 0.6667, 0.4346], ["Ga", 0.8333, 1.0, 0.4346], ["Ga", 0.6667, 0.1667, 0.4346], ["Ga", 0.8333, 0.5, 0.4346], ["Ga", 0.0, 0.8333, 0.4346], ["Ga", 1.0, 0.3333, 0.4346], ["N", 0.0, 0.5, 0.4209], ["N", 0.1667, 0.8333, 0.4209], ["N", 0.0, 0.0, 0.4209], ["N", 0.1667, 0.3333, 0.4209], ["N", 0.3333, 0.6667, 0.4209], ["N", 0.3333, 0.1667, 0.4209], ["N", 0.5, 0.5, 0.4209], ["N", 0.6667, 0.8333, 0.4209], ["N", 0.5, 0.0, 0.4209], ["N", 0.6667, 0.3333, 0.4209], ["N", 0.8333, 0.6667, 0.4209], ["N", 0.8333, 0.1667, 0.4209], ["Ga", 0.0, 0.5, 0.3789], ["Ga", 0.1667, 0.8333, 0.3789], ["Ga", 0.0, 0.0, 0.3789], ["Ga", 0.1667, 0.3333, 0.3789], ["Ga", 0.3333, 0.6667, 0.3789], ["Ga", 0.3333, 0.1667, 0.3789], ["Ga", 0.5, 0.5, 0.3789], ["Ga", 0.6667, 0.8333, 0.3789], ["Ga", 0.5, 0.0, 0.3789], ["Ga", 0.6667, 0.3333, 0.3789], ["Ga", 0.8333, 0.6667, 0.3789], ["Ga", 0.8333, 0.1667, 0.3789], ["N", 0.1667, 0.6667, 0.3652], ["N", 0.3333, 1.0, 0.3652], ["N", 0.1667, 0.1667, 0.3652], ["N", 0.3333, 0.5, 0.3652], ["N", 0.5, 0.8333, 0.3652], ["N", 0.5, 0.3333, 0.3652], ["N", 0.6667, 0.6667, 0.3652], ["N", 0.8333, 1.0, 0.3652], ["N", 0.6667, 0.1667, 0.3652], ["N", 0.8333, 0.5, 0.3652], ["N", 0.0, 0.8333, 0.3652], ["N", 1.0, 0.3333, 0.3652], ["H", 0.3333, 1.0, 0.3433], ["H", 0.1667, 0.1667, 0.3433], ["H", 0.3333, 0.5, 0.3433], ["H", 0.5, 0.8333, 0.3433], ["H", 0.6667, 0.6667, 0.3433], ["H", 0.6667, 0.1667, 0.3433], ["H", 0.8333, 0.5, 0.3433], ["H", 0.0, 0.8333, 0.3433], ["H", 1.0, 0.3333, 0.3433], ["Ga", 0.9953, 0.4962, 0.0008], ["Ga", 0.166, 0.83, 0.0005], ["Ga", 0.001, 0.9971, 0.9986], ["Ga", 0.1638, 0.3339, 0.0005], ["Ga", 0.335, 0.6694, 0.9986], ["Ga", 0.3288, 0.1683, 0.9996], ["Ga", 0.4984, 0.5005, 0.0012], ["Ga", 0.6674, 0.8326, 0.9975], ["Ga", 0.497, 0.0045, 0.0002], ["Ga", 0.6634, 0.3329, 0.0002], ["Ga", 0.8359, 0.6675, 0.003], ["Ga", 0.8326, 0.1649, 0.0014], ["N", 0.1657, 0.6627, 0.0136], ["N", 0.3288, 0.0013, 0.0136], ["N", 0.1622, 0.1659, 0.0135], ["N", 0.333, 0.5027, 0.0138], ["N", 0.5021, 0.8365, 0.0125], ["N", 0.4982, 0.3333, 0.0139], ["N", 0.6657, 0.6675, 0.0135], ["N", 0.8331, 0.9964, 0.0125], ["N", 0.6651, 0.1673, 0.0143], ["N", 0.8301, 0.4975, 0.0145], ["N", 0.002, 0.8343, 0.0151], ["N", 0.9985, 0.3318, 0.0148], ["Ga", 0.1669, 0.6661, 0.0554], ["Ga", 0.3326, 0.0003, 0.0555], ["Ga", 0.1658, 0.1662, 0.0553], ["Ga", 0.3331, 0.5007, 0.0556], ["Ga", 0.5006, 0.8336, 0.0548], ["Ga", 0.4999, 0.3331, 0.0557], ["Ga", 0.6663, 0.6673, 0.0556], ["Ga", 0.8334, 0.9988, 0.0549], ["Ga", 0.6664, 0.1668, 0.0558], ["Ga", 0.8329, 0.4991, 0.0561], ["Ga", 0.0011, 0.8344, 0.0561], ["Ga", 0.0002, 0.3332, 0.0561], ["N", 0.0, 0.5, 0.0694], ["N", 0.1667, 0.8333, 0.0694], ["N", 0.0, 0.0, 0.0694], ["N", 0.1667, 0.3333, 0.0694], ["N", 0.3333, 0.6667, 0.0694], ["N", 0.3333, 0.1667, 0.0694], ["N", 0.5, 0.5, 0.0694], ["N", 0.6667, 0.8333, 0.0694], ["N", 0.5, 0.0, 0.0694], ["N", 0.6667, 0.3333, 0.0694], ["N", 0.8333, 0.6667, 0.0694], ["N", 0.8333, 0.1667, 0.0694], ["Ga", 0.0, 0.5, 0.1114], ["Ga", 0.1667, 0.8333, 0.1114], ["Ga", 0.0, 0.0, 0.1114], ["Ga", 0.1667, 0.3333, 0.1114], ["Ga", 0.3333, 0.6667, 0.1114], ["Ga", 0.3333, 0.1667, 0.1114], ["Ga", 0.5, 0.5, 0.1114], ["Ga", 0.6667, 0.8333, 0.1114], ["Ga", 0.5, 0.0, 0.1114], ["Ga", 0.6667, 0.3333, 0.1114], ["Ga", 0.8333, 0.6667, 0.1114], ["Ga", 0.8333, 0.1667, 0.1114], ["N", 0.1667, 0.6667, 0.1251], ["N", 0.3333, 1.0, 0.1251], ["N", 0.1667, 0.1667, 0.1251], ["N", 0.3333, 0.5, 0.1251], ["N", 0.5, 0.8333, 0.1251], ["N", 0.5, 0.3333, 0.1251], ["N", 0.6667, 0.6667, 0.1251], ["N", 0.8333, 1.0, 0.1251], ["N", 0.6667, 0.1667, 0.1251], ["N", 0.8333, 0.5, 0.1251], ["N", 0.0, 0.8333, 0.1251], ["N", 1.0, 0.3333, 0.1251], ["Ga", 0.1667, 0.6667, 0.1671], ["Ga", 0.3333, 1.0, 0.1671], ["Ga", 0.1667, 0.1667, 0.1671], ["Ga", 0.3333, 0.5, 0.1671], ["Ga", 0.5, 0.8333, 0.1671], ["Ga", 0.5, 0.3333, 0.1671], ["Ga", 0.6667, 0.6667, 0.1671], ["Ga", 0.8333, 1.0, 0.1671], ["Ga", 0.6667, 0.1667, 0.1671], ["Ga", 0.8333, 0.5, 0.1671], ["Ga", 0.0, 0.8333, 0.1671], ["Ga", 1.0, 0.3333, 0.1671], ["N", 0.0, 0.5, 0.1808], ["N", 0.1667, 0.8333, 0.1808], ["N", 0.0, 0.0, 0.1808], ["N", 0.1667, 0.3333, 0.1808], ["N", 0.3333, 0.6667, 0.1808], ["N", 0.3333, 0.1667, 0.1808], ["N", 0.5, 0.5, 0.1808], ["N", 0.6667, 0.8333, 0.1808], ["N", 0.5, 0.0, 0.1808], ["N", 0.6667, 0.3333, 0.1808], ["N", 0.8333, 0.6667, 0.1808], ["N", 0.8333, 0.1667, 0.1808], ["Ga", 0.0, 0.5, 0.2228], ["Ga", 0.1667, 0.8333, 0.2228], ["Ga", 0.0, 0.0, 0.2228], ["Ga", 0.1667, 0.3333, 0.2228], ["Ga", 0.3333, 0.6667, 0.2228], ["Ga", 0.3333, 0.1667, 0.2228], ["Ga", 0.5, 0.5, 0.2228], ["Ga", 0.6667, 0.8333, 0.2228], ["Ga", 0.5, 0.0, 0.2228], ["Ga", 0.6667, 0.3333, 0.2228], ["Ga", 0.8333, 0.6667, 0.2228], ["Ga", 0.8333, 0.1667, 0.2228], ["N", 0.1667, 0.6667, 0.2365], ["N", 0.3333, 1.0, 0.2365], ["N", 0.1667, 0.1667, 0.2365], ["N", 0.3333, 0.5, 0.2365], ["N", 0.5, 0.8333, 0.2365], ["N", 0.5, 0.3333, 0.2365], ["N", 0.6667, 0.6667, 0.2365], ["N", 0.8333, 1.0, 0.2365], ["N", 0.6667, 0.1667, 0.2365], ["N", 0.8333, 0.5, 0.2365], ["N", 0.0, 0.8333, 0.2365], ["N", 1.0, 0.3333, 0.2365], ["H", 0.3333, 1.0, 0.2584], ["H", 0.1667, 0.1667, 0.2584], ["H", 0.3333, 0.5, 0.2584], ["H", 0.5, 0.8333, 0.2584], ["H", 0.6667, 0.6667, 0.2584], ["H", 0.6667, 0.1667, 0.2584], ["H", 0.8333, 0.5, 0.2584], ["H", 0.0, 0.8333, 0.2584], ["H", 1.0, 0.3333, 0.2584], ["O", 0.1822, 0.357, 0.9614], ["Er", 0.5116, 0.8724, 0.937], ["O", 0.7216, 0.5284, 0.6937], ["O", 0.7415, 0.004, 0.705], ["O", 0.4857, 0.5057, 0.6383], ["O", 0.4458, 0.4287, 0.7476], ["O", 0.9939, 0.1998, 0.768], ["O", 0.6572, 0.8159, 0.9568], ["O", 0.27, 0.1983, 0.8542], ["O", 0.4415, 0.8466, 0.8911], ["O", 0.5471, 0.2049, 0.8796], ["O", 0.497, 0.5022, 0.9604], ["Ti", 0.9675, 0.3376, 0.7893], ["Ti", 0.8077, 0.303, 0.9447], ["Ti", 0.4368, 0.1812, 0.8498], ["O", 0.2758, 0.6886, 0.8422], ["O", 0.6868, 0.0247, 0.8122], ["O", 0.6113, 0.6264, 0.8899], ["Er", 0.3871, 0.6016, 0.7263], ["Er", 0.8307, 0.7182, 0.7242], ["O", 0.8793, 0.3427, 0.7513], ["Ti", 0.9985, 0.8093, 0.6607], ["O", 0.2353, 0.4123, 0.84], ["Ti", 0.4484, 0.4348, 0.785], ["O", 0.478, 0.012, 0.9613], ["O", 0.0091, 0.9658, 0.9595], ["Ti", 0.1637, 0.2231, 0.8271], ["Ti", 0.0853, 0.2508, 0.7329], ["Er", 0.245, 0.7367, 0.671], ["O", 0.4578, 0.0089, 0.6426], ["Ti", 0.0159, 0.3649, 0.6656], ["O", 0.8714, 0.5719, 0.7479], ["Er", 0.9422, 0.6066, 0.8803], ["O", 0.4205, 0.3246, 0.9112], ["O", 0.7754, 0.1216, 0.8653], ["O", 0.9727, 0.2534, 0.8229], ["O", 0.8998, 0.7308, 0.9106], ["O", 0.6348, 0.0158, 0.7524], ["O", 0.2789, 0.2629, 0.796], ["Ti", 0.7582, 0.4183, 0.7676], ["O", 0.3664, 0.206, 0.6378], ["O", 0.356, 0.0304, 0.7503], ["O", 0.8884, 0.3847, 0.9071], ["O", 0.0637, 0.8494, 0.7409], ["Er", 0.0705, 0.0113, 0.7734], ["O", 0.1412, 0.6678, 0.9033], ["O", 0.8805, 0.1884, 0.6422], ["O", 0.4485, 0.7538, 0.6888], ["O", 0.1265, 0.5013, 0.7947], ["O", 0.3271, 0.2257, 0.6865], ["Er", 0.7155, 0.1869, 0.7171], ["Er", 0.5148, 0.865, 0.8454], ["O", 0.8632, 0.9123, 0.7528], ["Er", 0.5206, 0.0587, 0.7839], ["O", 0.0054, 0.0514, 0.8201], ["O", 0.7893, 0.6254, 0.841], ["Er", 0.6837, 0.6548, 0.9352], ["Ti", 0.2643, 0.8373, 0.8864], ["O", 0.8247, 0.3912, 0.8018], ["O", 0.2669, 0.9451, 0.6905], ["O", 0.1844, 0.1633, 0.7378], ["Ti", 0.7412, 0.2441, 0.884], ["Ti", 0.8122, 0.4953, 0.6672], ["O", 0.6892, 0.3715, 0.6417], ["Er", 0.8682, 0.0147, 0.6681], ["O", 0.5304, 0.4021, 0.8451], ["Ti", 0.342, 0.3547, 0.6603], ["O", 0.9692, 0.4622, 0.9616], ["Er", 0.3902, 0.4395, 0.8758], ["Er", 0.1598, 0.5305, 0.9353], ["O", 0.6651, 0.3265, 0.9597], ["Ti", 0.7106, 0.913, 0.739], ["Ti", 0.0099, 0.8183, 0.9441], ["O", 0.1782, 0.3364, 0.6431], ["O", 0.4063, 0.5717, 0.7878], ["Ti", 0.2854, 0.5678, 0.8184], ["O", 0.3334, 0.2051, 0.9607], ["O", 0.4063, 0.5033, 0.6865], ["O", 0.6604, 0.8211, 0.6437], ["O", 0.8567, 0.6633, 0.6405], ["O", 0.353, 0.6706, 0.6383], ["O", 0.242, 0.7251, 0.7268], ["O", 0.003, 0.221, 0.6961], ["Ti", 0.6707, 0.6906, 0.854], ["O", 0.5437, 0.2121, 0.8183], ["O", 0.3408, 0.6873, 0.9587], ["Ti", 0.338, 0.3646, 0.9421], ["O", 0.7423, 0.8761, 0.8505], ["O", 0.6185, 0.7277, 0.7315], ["O", 0.7888, 0.4003, 0.8581], ["O", 0.8293, 0.173, 0.9622], ["O", 0.8696, 0.3745, 0.6894], ["O", 0.2765, 0.9656, 0.9099], ["Ti", 0.6961, 0.4355, 0.8293], ["Ti", 0.4011, 0.0999, 0.6671], ["O", 0.1569, 0.8275, 0.6394], ["O", 0.3647, 0.9788, 0.8499], ["O", 0.6669, 0.1543, 0.9185], ["O", 0.2888, 0.4614, 0.9129], ["O", 0.0025, 0.966, 0.6395], ["O", 0.1735, 0.9225, 0.8005], ["O", 0.1729, 0.4355, 0.7371], ["O", 0.4956, 0.6481, 0.841], ["O", 0.9155, 0.8623, 0.6888], ["O", 0.6113, 0.2641, 0.751], ["Er", 0.46, 0.1583, 0.9292], ["O", 0.3917, 0.8573, 0.8035], ["Ti", 0.8346, 0.0645, 0.833], ["Ti", 0.2298, 0.8847, 0.7292], ["Ti", 0.4927, 0.6741, 0.6604], ["O", 0.1119, 0.7805, 0.8567], ["O", 0.8481, 0.6795, 0.9637], ["O", 0.1493, 0.5141, 0.6851], ["Ti", 0.2328, 0.8435, 0.8243], ["Er", 0.4149, 0.2345, 0.7277], ["O", 0.996, 0.4837, 0.6399], ["Er", 0.029, 0.5288, 0.7235], ["O", 0.6387, 0.4725, 0.7901], ["O", 0.5354, 0.1738, 0.6942], ["O", 0.1396, 0.7953, 0.9616], ["O", 0.0089, 0.6743, 0.6862]]}, "structure_after_r2scan": {"lattice_angstrom": [[9.567, 5.524, 0.0], [-9.567, 5.524, 0.0], [0.0, 0.0, 46.628]], "sites_fractional": [["Ga", 0.9994, 0.4995, 0.601], ["Ga", 0.1666, 0.8344, 0.6007], ["Ga", 0.0028, 0.998, 0.6011], ["Ga", 0.1675, 0.3344, 0.6021], ["Ga", 0.3344, 0.6669, 0.5991], ["Ga", 0.3371, 0.1705, 0.5997], ["Ga", 0.5017, 0.5006, 0.5996], ["Ga", 0.6673, 0.8344, 0.6033], ["Ga", 0.4966, 0.003, 0.6041], ["Ga", 0.6692, 0.3376, 0.6033], ["Ga", 0.8352, 0.6659, 0.6005], ["Ga", 0.8384, 0.1713, 0.6034], ["N", 0.167, 0.6671, 0.5877], ["N", 0.3331, 0.0013, 0.5875], ["N", 0.167, 0.168, 0.5881], ["N", 0.3328, 0.4992, 0.5869], ["N", 0.5029, 0.839, 0.5888], ["N", 0.5052, 0.3366, 0.5869], ["N", 0.6694, 0.6701, 0.5883], ["N", 0.8339, 0.0008, 0.5893], ["N", 0.6679, 0.1679, 0.5903], ["N", 0.8344, 0.5003, 0.5873], ["N", 0.0001, 0.832, 0.5867], ["N", 0.0028, 0.3344, 0.5877], ["Ga", 0.1661, 0.6665, 0.5459], ["Ga", 0.3337, 0.0, 0.546], ["Ga", 0.1665, 0.1671, 0.5461], ["Ga", 0.3326, 0.4991, 0.5455], ["Ga", 0.5014, 0.8354, 0.5466], ["Ga", 0.5016, 0.334, 0.5456], ["Ga", 0.6675, 0.6678, 0.5461], ["Ga", 0.8331, 0.0002, 0.5469], ["Ga", 0.6668, 0.1669, 0.5474], ["Ga", 0.8331, 0.4996, 0.5459], ["Ga", 0.0, 0.8331, 0.5455], ["Ga", 0.0004, 0.3332, 0.5462], ["N", 0.0, 0.5, 0.5323], ["N", 0.1667, 0.8333, 0.5323], ["N", 0.0, 0.0, 0.5323], ["N", 0.1667, 0.3333, 0.5323], ["N", 0.3333, 0.6667, 0.5323], ["N", 0.3333, 0.1667, 0.5323], ["N", 0.5, 0.5, 0.5323], ["N", 0.6667, 0.8333, 0.5323], ["N", 0.5, 0.0, 0.5323], ["N", 0.6667, 0.3333, 0.5323], ["N", 0.8333, 0.6667, 0.5323], ["N", 0.8333, 0.1667, 0.5323], ["Ga", 0.0, 0.5, 0.4903], ["Ga", 0.1667, 0.8333, 0.4903], ["Ga", 0.0, 0.0, 0.4903], ["Ga", 0.1667, 0.3333, 0.4903], ["Ga", 0.3333, 0.6667, 0.4903], ["Ga", 0.3333, 0.1667, 0.4903], ["Ga", 0.5, 0.5, 0.4903], ["Ga", 0.6667, 0.8333, 0.4903], ["Ga", 0.5, 0.0, 0.4903], ["Ga", 0.6667, 0.3333, 0.4903], ["Ga", 0.8333, 0.6667, 0.4903], ["Ga", 0.8333, 0.1667, 0.4903], ["N", 0.1667, 0.6667, 0.4766], ["N", 0.3333, 1.0, 0.4766], ["N", 0.1667, 0.1667, 0.4766], ["N", 0.3333, 0.5, 0.4766], ["N", 0.5, 0.8333, 0.4766], ["N", 0.5, 0.3333, 0.4766], ["N", 0.6667, 0.6667, 0.4766], ["N", 0.8333, 1.0, 0.4766], ["N", 0.6667, 0.1667, 0.4766], ["N", 0.8333, 0.5, 0.4766], ["N", 0.0, 0.8333, 0.4766], ["N", 1.0, 0.3333, 0.4766], ["Ga", 0.1667, 0.6667, 0.4346], ["Ga", 0.3333, 1.0, 0.4346], ["Ga", 0.1667, 0.1667, 0.4346], ["Ga", 0.3333, 0.5, 0.4346], ["Ga", 0.5, 0.8333, 0.4346], ["Ga", 0.5, 0.3333, 0.4346], ["Ga", 0.6667, 0.6667, 0.4346], ["Ga", 0.8333, 1.0, 0.4346], ["Ga", 0.6667, 0.1667, 0.4346], ["Ga", 0.8333, 0.5, 0.4346], ["Ga", 0.0, 0.8333, 0.4346], ["Ga", 1.0, 0.3333, 0.4346], ["N", 0.0, 0.5, 0.4209], ["N", 0.1667, 0.8333, 0.4209], ["N", 0.0, 0.0, 0.4209], ["N", 0.1667, 0.3333, 0.4209], ["N", 0.3333, 0.6667, 0.4209], ["N", 0.3333, 0.1667, 0.4209], ["N", 0.5, 0.5, 0.4209], ["N", 0.6667, 0.8333, 0.4209], ["N", 0.5, 0.0, 0.4209], ["N", 0.6667, 0.3333, 0.4209], ["N", 0.8333, 0.6667, 0.4209], ["N", 0.8333, 0.1667, 0.4209], ["Ga", 0.0, 0.5, 0.3789], ["Ga", 0.1667, 0.8333, 0.3789], ["Ga", 0.0, 0.0, 0.3789], ["Ga", 0.1667, 0.3333, 0.3789], ["Ga", 0.3333, 0.6667, 0.3789], ["Ga", 0.3333, 0.1667, 0.3789], ["Ga", 0.5, 0.5, 0.3789], ["Ga", 0.6667, 0.8333, 0.3789], ["Ga", 0.5, 0.0, 0.3789], ["Ga", 0.6667, 0.3333, 0.3789], ["Ga", 0.8333, 0.6667, 0.3789], ["Ga", 0.8333, 0.1667, 0.3789], ["N", 0.1667, 0.6667, 0.3652], ["N", 0.3333, 1.0, 0.3652], ["N", 0.1667, 0.1667, 0.3652], ["N", 0.3333, 0.5, 0.3652], ["N", 0.5, 0.8333, 0.3652], ["N", 0.5, 0.3333, 0.3652], ["N", 0.6667, 0.6667, 0.3652], ["N", 0.8333, 1.0, 0.3652], ["N", 0.6667, 0.1667, 0.3652], ["N", 0.8333, 0.5, 0.3652], ["N", 0.0, 0.8333, 0.3652], ["N", 1.0, 0.3333, 0.3652], ["H", 0.3333, 1.0, 0.3433], ["H", 0.1667, 0.1667, 0.3433], ["H", 0.3333, 0.5, 0.3433], ["H", 0.5, 0.8333, 0.3433], ["H", 0.6667, 0.6667, 0.3433], ["H", 0.6667, 0.1667, 0.3433], ["H", 0.8333, 0.5, 0.3433], ["H", 0.0, 0.8333, 0.3433], ["H", 1.0, 0.3333, 0.3433], ["Ga", 0.9969, 0.4962, 0.0008], ["Ga", 0.1652, 0.8295, 0.0006], ["Ga", 0.9997, 0.996, 0.9986], ["Ga", 0.1643, 0.3327, 0.0003], ["Ga", 0.3325, 0.6668, 0.9984], ["Ga", 0.3297, 0.1672, 0.9996], ["Ga", 0.4984, 0.4994, 0.001], ["Ga", 0.6655, 0.8314, 0.9973], ["Ga", 0.4977, 0.0029, 0.9999], ["Ga", 0.6643, 0.332, 0.0004], ["Ga", 0.8344, 0.666, 0.0033], ["Ga", 0.8334, 0.1648, 0.0019], ["N", 0.1659, 0.663, 0.0137], ["N", 0.3298, 0.0004, 0.0134], ["N", 0.1626, 0.1645, 0.0133], ["N", 0.3333, 0.5016, 0.0137], ["N", 0.5004, 0.8343, 0.0123], ["N", 0.4988, 0.3328, 0.0139], ["N", 0.6648, 0.6669, 0.0135], ["N", 0.8319, 0.9949, 0.0125], ["N", 0.6652, 0.1661, 0.0143], ["N", 0.8311, 0.497, 0.0145], ["N", 0.0011, 0.8333, 0.0151], ["N", 0.0, 0.3318, 0.0149], ["Ga", 0.1669, 0.6661, 0.0555], ["Ga", 0.3328, 0.0003, 0.0554], ["Ga", 0.1658, 0.1661, 0.0552], ["Ga", 0.3331, 0.5006, 0.0554], ["Ga", 0.5003, 0.8333, 0.0547], ["Ga", 0.5, 0.3331, 0.0557], ["Ga", 0.666, 0.6673, 0.0556], ["Ga", 0.8332, 0.9985, 0.055], ["Ga", 0.6662, 0.1665, 0.0558], ["Ga", 0.8331, 0.4991, 0.0561], ["Ga", 0.0009, 0.8343, 0.0561], ["Ga", 0.0005, 0.3334, 0.0561], ["N", 0.0, 0.5, 0.0694], ["N", 0.1667, 0.8333, 0.0694], ["N", 0.0, 0.0, 0.0694], ["N", 0.1667, 0.3333, 0.0694], ["N", 0.3333, 0.6667, 0.0694], ["N", 0.3333, 0.1667, 0.0694], ["N", 0.5, 0.5, 0.0694], ["N", 0.6667, 0.8333, 0.0694], ["N", 0.5, 0.0, 0.0694], ["N", 0.6667, 0.3333, 0.0694], ["N", 0.8333, 0.6667, 0.0694], ["N", 0.8333, 0.1667, 0.0694], ["Ga", 0.0, 0.5, 0.1114], ["Ga", 0.1667, 0.8333, 0.1114], ["Ga", 0.0, 0.0, 0.1114], ["Ga", 0.1667, 0.3333, 0.1114], ["Ga", 0.3333, 0.6667, 0.1114], ["Ga", 0.3333, 0.1667, 0.1114], ["Ga", 0.5, 0.5, 0.1114], ["Ga", 0.6667, 0.8333, 0.1114], ["Ga", 0.5, 0.0, 0.1114], ["Ga", 0.6667, 0.3333, 0.1114], ["Ga", 0.8333, 0.6667, 0.1114], ["Ga", 0.8333, 0.1667, 0.1114], ["N", 0.1667, 0.6667, 0.1251], ["N", 0.3333, 1.0, 0.1251], ["N", 0.1667, 0.1667, 0.1251], ["N", 0.3333, 0.5, 0.1251], ["N", 0.5, 0.8333, 0.1251], ["N", 0.5, 0.3333, 0.1251], ["N", 0.6667, 0.6667, 0.1251], ["N", 0.8333, 1.0, 0.1251], ["N", 0.6667, 0.1667, 0.1251], ["N", 0.8333, 0.5, 0.1251], ["N", 0.0, 0.8333, 0.1251], ["N", 1.0, 0.3333, 0.1251], ["Ga", 0.1667, 0.6667, 0.1671], ["Ga", 0.3333, 1.0, 0.1671], ["Ga", 0.1667, 0.1667, 0.1671], ["Ga", 0.3333, 0.5, 0.1671], ["Ga", 0.5, 0.8333, 0.1671], ["Ga", 0.5, 0.3333, 0.1671], ["Ga", 0.6667, 0.6667, 0.1671], ["Ga", 0.8333, 1.0, 0.1671], ["Ga", 0.6667, 0.1667, 0.1671], ["Ga", 0.8333, 0.5, 0.1671], ["Ga", 0.0, 0.8333, 0.1671], ["Ga", 1.0, 0.3333, 0.1671], ["N", 0.0, 0.5, 0.1808], ["N", 0.1667, 0.8333, 0.1808], ["N", 0.0, 0.0, 0.1808], ["N", 0.1667, 0.3333, 0.1808], ["N", 0.3333, 0.6667, 0.1808], ["N", 0.3333, 0.1667, 0.1808], ["N", 0.5, 0.5, 0.1808], ["N", 0.6667, 0.8333, 0.1808], ["N", 0.5, 0.0, 0.1808], ["N", 0.6667, 0.3333, 0.1808], ["N", 0.8333, 0.6667, 0.1808], ["N", 0.8333, 0.1667, 0.1808], ["Ga", 0.0, 0.5, 0.2228], ["Ga", 0.1667, 0.8333, 0.2228], ["Ga", 0.0, 0.0, 0.2228], ["Ga", 0.1667, 0.3333, 0.2228], ["Ga", 0.3333, 0.6667, 0.2228], ["Ga", 0.3333, 0.1667, 0.2228], ["Ga", 0.5, 0.5, 0.2228], ["Ga", 0.6667, 0.8333, 0.2228], ["Ga", 0.5, 0.0, 0.2228], ["Ga", 0.6667, 0.3333, 0.2228], ["Ga", 0.8333, 0.6667, 0.2228], ["Ga", 0.8333, 0.1667, 0.2228], ["N", 0.1667, 0.6667, 0.2365], ["N", 0.3333, 1.0, 0.2365], ["N", 0.1667, 0.1667, 0.2365], ["N", 0.3333, 0.5, 0.2365], ["N", 0.5, 0.8333, 0.2365], ["N", 0.5, 0.3333, 0.2365], ["N", 0.6667, 0.6667, 0.2365], ["N", 0.8333, 1.0, 0.2365], ["N", 0.6667, 0.1667, 0.2365], ["N", 0.8333, 0.5, 0.2365], ["N", 0.0, 0.8333, 0.2365], ["N", 1.0, 0.3333, 0.2365], ["H", 0.3333, 1.0, 0.2584], ["H", 0.1667, 0.1667, 0.2584], ["H", 0.3333, 0.5, 0.2584], ["H", 0.5, 0.8333, 0.2584], ["H", 0.6667, 0.6667, 0.2584], ["H", 0.6667, 0.1667, 0.2584], ["H", 0.8333, 0.5, 0.2584], ["H", 0.0, 0.8333, 0.2584], ["H", 1.0, 0.3333, 0.2584], ["O", 0.186, 0.3541, 0.9612], ["Er", 0.4962, 0.8557, 0.9365], ["O", 0.7237, 0.5332, 0.6934], ["O", 0.7397, 0.0081, 0.7048], ["O", 0.4841, 0.5087, 0.6386], ["O", 0.4383, 0.4245, 0.7455], ["O", 0.9889, 0.1933, 0.7652], ["O", 0.6471, 0.8094, 0.9565], ["O", 0.2807, 0.1817, 0.8562], ["O", 0.439, 0.8303, 0.8901], ["O", 0.5598, 0.1963, 0.8807], ["O", 0.4986, 0.4985, 0.9603], ["Ti", 0.9558, 0.33, 0.7857], ["Ti", 0.8143, 0.3036, 0.9451], ["Ti", 0.4524, 0.1758, 0.8508], ["O", 0.2712, 0.6734, 0.8393], ["O", 0.6584, 0.0048, 0.8159], ["O", 0.6038, 0.6158, 0.8914], ["Er", 0.3797, 0.5992, 0.7247], ["Er", 0.8293, 0.7209, 0.724], ["O", 0.8694, 0.3416, 0.7497], ["Ti", 0.9946, 0.8089, 0.6606], ["O", 0.2178, 0.3791, 0.8415], ["Ti", 0.4455, 0.4334, 0.7829], ["O", 0.4833, 0.0065, 0.9608], ["O", 0.0005, 0.9615, 0.9595], ["Ti", 0.1816, 0.2051, 0.8283], ["Ti", 0.0874, 0.2496, 0.7313], ["Er", 0.2382, 0.7345, 0.6717], ["O", 0.4592, 0.0135, 0.643], ["Ti", 0.0118, 0.3613, 0.6653], ["O", 0.8653, 0.5717, 0.7464], ["Er", 0.9473, 0.6063, 0.8811], ["O", 0.426, 0.3181, 0.9114], ["O", 0.8028, 0.1259, 0.8684], ["O", 0.9107, 0.2365, 0.8179], ["O", 0.8964, 0.7239, 0.9108], ["O", 0.6386, 0.0188, 0.7535], ["O", 0.2917, 0.2595, 0.796], ["Ti", 0.7487, 0.4218, 0.7669], ["O", 0.3594, 0.2044, 0.6384], ["O", 0.3531, 0.0224, 0.7508], ["O", 0.9012, 0.3884, 0.9078], ["O", 0.0587, 0.85, 0.7423], ["Er", 0.061, 0.0115, 0.7727], ["O", 0.1436, 0.6655, 0.904], ["O", 0.8778, 0.1853, 0.6423], ["O", 0.4408, 0.7538, 0.689], ["O", 0.1188, 0.4837, 0.795], ["O", 0.3322, 0.2341, 0.6876], ["Er", 0.7105, 0.1865, 0.7178], ["Er", 0.4973, 0.8384, 0.8437], ["O", 0.8551, 0.9054, 0.753], ["Er", 0.5199, 0.0561, 0.7842], ["O", 0.0024, 0.0639, 0.8208], ["O", 0.7865, 0.6204, 0.8424], ["Er", 0.6792, 0.653, 0.9353], ["Ti", 0.2696, 0.8349, 0.8864], ["O", 0.8275, 0.4105, 0.8002], ["O", 0.2659, 0.9466, 0.691], ["O", 0.1832, 0.158, 0.7385], ["Ti", 0.757, 0.2456, 0.8848], ["Ti", 0.8091, 0.4935, 0.6669], ["O", 0.6828, 0.3685, 0.642], ["Er", 0.8592, 0.0098, 0.6678], ["O", 0.5379, 0.3889, 0.8484], ["Ti", 0.3407, 0.3559, 0.6602], ["O", 0.9773, 0.4648, 0.9617], ["Er", 0.3909, 0.4262, 0.8761], ["Er", 0.1575, 0.5189, 0.9338], ["O", 0.6685, 0.323, 0.9601], ["Ti", 0.7059, 0.9115, 0.7383], ["Ti", 0.0008, 0.8124, 0.9447], ["O", 0.1765, 0.3388, 0.6431], ["O", 0.398, 0.5659, 0.7885], ["Ti", 0.27, 0.5394, 0.8185], ["O", 0.3393, 0.2005, 0.9605], ["O", 0.3993, 0.5063, 0.686], ["O", 0.6574, 0.8239, 0.6441], ["O", 0.8545, 0.6622, 0.6406], ["O", 0.3459, 0.6729, 0.6387], ["O", 0.2315, 0.7198, 0.7262], ["O", 0.0043, 0.2188, 0.6948], ["Ti", 0.6628, 0.6797, 0.8554], ["O", 0.5565, 0.2085, 0.8189], ["O", 0.3312, 0.6774, 0.9584], ["Ti", 0.3406, 0.3579, 0.9418], ["O", 0.7222, 0.8619, 0.8512], ["O", 0.6103, 0.7252, 0.7313], ["O", 0.7986, 0.4005, 0.8587], ["O", 0.8384, 0.1766, 0.9629], ["O", 0.8652, 0.3712, 0.6896], ["O", 0.2986, 0.9658, 0.9108], ["Ti", 0.7028, 0.433, 0.8299], ["Ti", 0.4002, 0.1013, 0.6675], ["O", 0.1547, 0.8272, 0.6401], ["O", 0.3681, 0.9678, 0.8506], ["O", 0.6795, 0.1592, 0.9193], ["O", 0.2882, 0.4505, 0.9122], ["O", 0.9961, 0.9646, 0.6399], ["O", 0.1686, 0.9428, 0.8041], ["O", 0.1667, 0.4339, 0.7366], ["O", 0.4832, 0.6204, 0.8426], ["O", 0.9103, 0.8618, 0.6889], ["O", 0.6029, 0.2586, 0.7517], ["Er", 0.4724, 0.1587, 0.9297], ["O", 0.3752, 0.8589, 0.8021], ["Ti", 0.8217, 0.0591, 0.8337], ["Ti", 0.2234, 0.8814, 0.7294], ["Ti", 0.4861, 0.6754, 0.6602], ["O", 0.113, 0.7748, 0.8572], ["O", 0.8397, 0.6741, 0.964], ["O", 0.1438, 0.5133, 0.685], ["Ti", 0.2279, 0.8481, 0.8238], ["Er", 0.4078, 0.2239, 0.7286], ["O", 0.989, 0.482, 0.6403], ["Er", 0.021, 0.5257, 0.7222], ["O", 0.6295, 0.4701, 0.7906], ["O", 0.5319, 0.1723, 0.6954], ["O", 0.1361, 0.798, 0.9618], ["O", 0.0079, 0.6751, 0.6866]]}, "definitions": "The barrier for holes is the channel's valence edge less the insulator's, and that for electrons is the insulator's conduction edge less the channel's. By our own rule, the glass's valence edge passes over one filled level for every 20 anions, which in oxides usually puts it 0.2 to 0.7 eV under the highest, and with nitrogen can put it further. Its conduction edge passes over up to as many empty levels that are spread over fewer than ten atoms.", "notes_on_the_results": {"known_limit": "Against 12 measured cases on GaN and SiC, ten of this method's conduction edges were within about 0.8 eV, as often high as low. MgO's was about 3 eV too low, and that of an oxide of Al and Ti 1.5 eV too high. So a change in the barrier for electrons between insulators was no better than predicting none. Where our DFT code holds a lanthanide's 4f shell in the core, it uses pslibrary's PAW files with an added f projector. That projector was set by agreement with VASP, so a repeat in VASP isn't wholly independent. "}, "run_times": ["r²SCAN and HSE06 on the channel's crystal in our DFT code (4 atoms): 11 s on 16 vCPUs (Intel Xeon).", "melt, quench and vibrations of the glass with PET-MAD, 6 runs (98 atoms): 1,805 to 2,262 s each on 4 vCPUs (AMD EPYC).", "r²SCAN relaxation of the glass in our DFT code, 6 runs (98 atoms): 134 to 390 s each on 16 vCPUs (AMD EPYC).", "levels of the glass in our DFT code, once with HSE06 and twice with dielectric-dependent PBE0, 6 runs (98 atoms): 237 to 1,114 s each on 16 vCPUs (AMD EPYC, Intel Xeon).", "melt and quench of the insulator on the channel with PET-MAD, 10 runs (289 atoms): 1,018 to 2,048 s each on 16 vCPUs (AMD EPYC).", "r²SCAN relaxation of the stack in our DFT code, 10 runs (379 atoms): 440 to 1,015 s each on 16 vCPUs (AMD EPYC, Intel Xeon)."]}